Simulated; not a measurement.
{"step": "Al(CH3)2* → Al(CH3)* + CH3*", "face": "Al₃Ta(110)", "about": "Part of a network of reactions for the thermal atomic layer deposition of Al3Ta on itself. The slab was cut from the crystal at rev-vdW-DF2's lattice (a = 3.846, c = 8.550 Å), and is 8.1 Å thick, with its lowest 57% of atoms held and Al outermost. In rev-vdW-DF2 it had the lowest surface energy of 23 endings of 9 low-index faces that aren't polar, each in its smallest cell, at chemical potentials midway between those of the film's equilibria with its two neighbouring solids. In rev-vdW-DF2's tests of this slab with Cl, CO and an adatom, a finer k-mesh than the energies' moved an energy of adsorption by up to 0.01 eV (0.7%), a wider cell (where the site was the same) by 0.01 eV (0.6%), and more held layers by 0.04 eV (2.3%), where the percentages are of those energies' mean size.", "method": "Plane-wave PAW DFT in our DFT code. rev-vdW-DF2 made the structures and vibrations, from starts that learned potentials proposed, and r²SCAN+rVV10, optB88-vdW and RPBE are single points on those structures. optB88-vdW is close kin to rev-vdW-DF2, so their agreement shows little, and RPBE has no dispersion, so it binds large fragments too weakly. A star marks what is adsorbed. Each fragment is alone in its cell on a clean face, where a film that grows is crowded and rough. Energies are electronic, with no zero-point energy unless they say so. The slab is Al66Ta18, with its lowest 48 atoms held, in a cell of 1.40 nm² by 25 Å, with a dipole correction. Its k-mesh is 2×2 shifted for structures and 3×3 for energies, which are extrapolated from a Gaussian smearing of 0.2 eV. Each energy had a search for lower electronic states. rev-vdW-DF2's also tested for a magnet, and the other methods have spin only where it found one. Wavenumbers are with the slab held still, so by the reduced mass the stretch of a bond to one of its atoms is too low, by up to about half where that atom is much the lighter. Reactants and products are each at their lowest found, and apart, from runs that aren't among those timed here. Atoms count as bonded within 1.22 times the sum of their covalent radii plus 0.1 Å, and hollows of different stacking aren't told apart.", "search": "The learned potential PET-MAD began 18 scans and 40 guesses with the bonds half made, and refined the lowest, which it also tried at 24 other places. Another learned potential climbed from 32 copies of the lowest tops. DFT tried 4 of the lowest paths, and a lower one may exist. Moves between sites and conformers are taken to be faster than the step. One calculator jumped between all these structures, which is the likely cause of any warning on its trajectory's energy.", "known_errors": ["Against 15 barriers of small molecules on Ru, Rh, Ir and NiAl, derived from measurements (three are those of functionals that match molecular beams, one of them RPBE), the mean absolute error was 0.41 eV (46% of the mean size) in rev-vdW-DF2, 0.50 (55%) in r²SCAN+rVV10, 0.35 (39%) in optB88-vdW and 0.16 (18%) in RPBE. On average rev-vdW-DF2 put the 7 from the gas 0.56 eV (77%) too low, the 5 splittings on the surface 0.29 eV (31%) too low and the 3 recombinations 0.28 eV (22%) too high. In rev-vdW-DF2, 29 differences between them of over 0.2 eV (0.87 on average) were 58% off, and 86% had the right sign. So rev-vdW-DF2 missed our pass mark (0.2 eV and 25%, with differences under 50% off and 85% right in sign). RPBE met it. Trends between faces are barely tested. No measured case had a halogen, a precursor or a large ligand, or was on Mo or a silicide.", "In all 26 whole reactions that were checked against tabulated enthalpies (of metal halides, carbonyls and RuO₄), all four methods put the way from the gaseous precursor to the film too far uphill, by a mean 1.6 to 1.9 eV a molecule (47% to 57% of the mean size). Their spread doesn't show this error, and how it's shared among the steps is unknown.", "A random 162 steps were searched again on PET-MAD alone, about three times as hard and from another seed. In rev-vdW-DF2 its top was over 0.1 eV lower (about 14% of a typical barrier) in 24, and that much higher in 11. Only 10 of the lower ones were converged saddles that lead to the products, and those were at most 0.5 eV lower.", "As a test of the program alone, VASP made r²SCAN+rVV10 single points on the same structures for 1099 steps of smaller fragments without spin. Its barriers differed from our DFT code's by a mean 0.004 eV (0.6% of their mean size), and by at most 0.03."], "outcome": "In DFT a rough band between a minimum of the reactants and one of the products showed no saddle above both, so the top is the highest minimum on it.", "top_above_the_reactants_eV": {"rev-vdW-DF2": 0.11, "r²SCAN+rVV10": 0.12, "optB88-vdW": 0.12, "RPBE": 0.09, "range": "0.03 eV, 27% of their mean size (0.01 eV without RPBE)"}, "reaction_energy_eV": {"rev-vdW-DF2": 0.3, "r²SCAN+rVV10": 0.37, "optB88-vdW": 0.3, "RPBE": 0.17, "range": "0.20 eV, 70% of their mean size (0.07 eV without RPBE)", "signs": "agree"}, "rates": {"about": "By transition-state theory, at kT/h over the highest in free energy of the top and the two sides, with no tunnelling, diffusion or count of equivalent paths. Where two fragments meet, a constant is per site, and is to be multiplied by both coverages. The adsorbate's atoms vibrate harmonically on a rigid slab, with imaginary modes and those under 50 cm⁻¹ raised to that, which understates the entropy of what is loosely bound.", "°C": [200, 300, 400], "forward": {"rev-vdW-DF2_zero_point_change_to_the_top_eV": 0.0, "rev-vdW-DF2_prefactor_over_the_top_at_300_°C_per_s": "3.0e+13", "log10_rate_constant_per_s": {"rev-vdW-DF2": [11.1, 11.7, 12.2], "r²SCAN+rVV10": [10.3, 11.1, 11.7], "optB88-vdW": [11.0, 11.7, 12.1], "RPBE": [12.4, 12.7, 12.9], "range": [2.1, 1.6, 1.2], "range_without_RPBE": [0.8, 0.6, 0.5]}}, "backward": {"rev-vdW-DF2_zero_point_change_to_the_top_eV": 0.01, "rev-vdW-DF2_prefactor_over_the_top_at_300_°C_per_s": "2.3e+12", "log10_rate_constant_per_s": {"rev-vdW-DF2": [13.0, 13.1, 13.1], "r²SCAN+rVV10": [13.0, 13.1, 13.1], "optB88-vdW": [13.0, 13.1, 13.1], "RPBE": [13.0, 13.0, 12.9], "range": [0.0, 0.1, 0.2], "range_without_RPBE": [0.0, 0.0, 0.0]}}}, "in_rev-vdW-DF2": {"apart": {"Al(CH3)2*": "Al to 4 Al and 1 Ta", "Al(CH3)*": "Al to 4 Al and 1 Ta", "CH3*": "C to 1 Al"}, "along_the_path": {"before": {"eV_against_the_top_on_the_structures_mesh": -0.06, "parting_Al1–C6_Å": 2.19, "bonded": "Al to 3 Al and 1 Ta; C to 1 Al"}, "top": {"eV_against_the_top_on_the_structures_mesh": 0.0, "parting_Al1–C6_Å": 3.0, "bonded": "Al to 4 Al and 1 Ta; C to 1 Al"}, "after": {"eV_against_the_top_on_the_structures_mesh": 0.0, "parting_Al1–C6_Å": 3.0, "bonded": "Al to 4 Al and 1 Ta; C to 1 Al"}}, "at_the_top": {"bonds_to_the_slab_Å": {"Al1–Ta(s)": [2.6], "Al1–Al(s)": [2.83, 2.85, 2.97, 3.05], "C6–Al(s)": [2.04]}, "own_bonds_Å": {"Al1–C2": 1.97, "C2–H3": 1.1, "C2–H4": 1.1, "C2–H5": 1.1, "C6–H7": 1.1, "C6–H8": 1.1, "C6–H9": 1.1}, "bader_charge_e": -0.47, "bader_charges_e": {"Al1": 0.97, "C2": -0.73, "H3": 0.01, "H4": 0.01, "H5": 0.02, "C6": -0.71, "H7": 0.0, "H8": -0.02, "H9": -0.01}, "work_function_eV": {"clean": 4.01, "with_it": 3.96}, "d_band_centre_of_the_bonded_atoms_when_clean_eV": 0.47, "largest_move_of_a_slab_atom_Å": 0.31, "wavenumbers_cm-1": "39 56 73 95 102 129 167 184 234 434 600 616 622 633 656 1163 1170 1383 1394 1398 1404 2904 2934 2976 2987 3003 3028", "structure_Å": "Al1 0.00 0.00 1.34; C2 0.49 0.25 3.23; H3 1.55 0.57 3.28; H4 -0.12 1.04 3.69; H5 0.38 -0.67 3.82; C6 -1.64 -2.31 2.32; H7 -2.35 -3.13 2.54; H8 -2.02 -1.42 2.86; H9 -0.67 -2.60 2.76; Ta(s) -0.25 0.01 -1.24; Al(s) 1.16 -2.17 -0.06; Al(s) -1.64 2.20 0.01; Al(s) -1.67 -2.22 0.29; Al(s) 1.13 2.24 -0.02"}}, "notes": ["Another path has a saddle in rev-vdW-DF2, at +0.29 eV from this top.", "In rev-vdW-DF2, r²SCAN+rVV10, optB88-vdW, RPBE the top lies below the reactants or the products, so the barrier is only the rise to the higher of those."], "run_times": ["a search for a fragment's poses with the learned potential PET-MAD (93 atoms): 493 s on 16 vCPUs (Intel Xeon).", "a search for a step's saddles with the learned potential PET-MAD (93 atoms): 1,048 s on 16 vCPUs (Intel Xeon).", "rev-vdW-DF2 search for a saddle and its ends in our DFT code, with the learned potential PET-MAD choosing the steps, 2 runs (93 atoms): 837 to 2,600 s each on 16 vCPUs (AMD EPYC, Intel Xeon).", "rev-vdW-DF2 relaxation of a slab in our DFT code (84 atoms): 35 s on 16 vCPUs (AMD EPYC).", "rev-vdW-DF2 single point on a slab in our DFT code, with a search for lower electronic states, 3 runs (84 to 93 atoms): 18 to 240 s each on 16 vCPUs (AMD EPYC).", "r²SCAN+rVV10 single point on a slab in our DFT code, with a search for lower electronic states, 2 runs (84 to 93 atoms): 126 to 215 s each on 16 vCPUs (AMD EPYC).", "optB88-vdW single point on a slab in our DFT code, with a search for lower electronic states, 2 runs (84 to 93 atoms): 29 to 51 s each on 16 vCPUs (AMD EPYC).", "RPBE single point on a slab in our DFT code, with a search for lower electronic states, 2 runs (84 to 93 atoms): 28 to 38 s each on 16 vCPUs (AMD EPYC).", "searches for saddles and their ends with a learned potential, and not DFT (93 atoms): 80 s on one shared H100.", "rev-vdW-DF2 force constants of an adsorbate by finite differences in our DFT code, 2 runs (93 atoms): 402 to 484 s each on 16 vCPUs (AMD EPYC)."]}